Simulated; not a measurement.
{"film": "amorphous GeSe₂", "guest": "Mn", "method": "Plane-wave PAW DFT in our DFT code, at Γ, in fixed periodic cells with one added atom of the guest. Many starts were proposed by a learned potential, and r²SCAN found every structure here, with a cutoff of 330 eV, coarse grids and a held total spin. Energies are single points at those structures, with a free spin and the program's search for lower electronic states, in r²SCAN, r²SCAN+rVV10 and PBEsol at 570 eV, and in HSE06 and DD-PBE0 at 510 eV. (The cutoffs are smooth, and the program's warnings quote their upper ends, 10% higher.) Another method may prefer another site, spin or path than r²SCAN's. DD-PBE0 is PBE0 with 1/ε∞ of exact exchange, here 0.18. A full shell with a wide gap was tested for a magnetic state only in r²SCAN. There is no spin–orbit coupling, and no thermal or zero-point term. A cell's highest filled and lowest empty Kohn–Sham levels are given where they lie at the guest, shifted for its images, which can put them outside the gap.", "cells": "The film is modelled by 6 periodic cells, with no surface, which were chosen from 10 for a low energy and a wide gap. First a learned NEP potential quenched them from the melt at a median rate of about 0.5 K/ps under 0.3 GPa, and the learned PET-MAD-S 1.6 annealed those. r²SCAN, in an earlier build of our DFT code, then aged each by keeping whichever of over 100 local disturbances lowered it, and r²SCAN+rVV10 relaxed it to zero stress. This record uses 3 of them. ", "check_against_measurements": "We found no measured energy of solution or charge level to check these against. In As₂Se₃, cells with Cu, Ag or Au are stablest at −1 at mid-gap, while tracers of all three drift as about +1 in the real glass. In HSE06, +1 lies under 0.1 eV higher (4% of the gap or less). The guest's Bader charge is nearly the same at both, so the glass holds the two further electrons. Ten ions' bonds in silica, two silicate glasses and As₂Se₃ were a mean of 3.7% from those in X-ray absorption, and mostly too long, which missed our mark of 3%. The measured ions have compensating charges nearby, which these lack, and six are in a glass of another composition.", "known_errors": "Cells scatter by a median 0.14 eV, and in 10 trials another seed's first search moved the stablest energy by a mean of 0.15 eV (each about 6% of a typical one), and at worst by 0.65 eV. In cells four times as large, 9 energies at charge +1 moved by a mean of 0.02 eV (about 1%), 16 at +2 by 0.10 eV (2%), and 10 at higher charges by 0.25 eV (5%), and at worst by 0.53 eV. About a tenth of charged sites have a potential that is centred away from the guest, and can be further off. VASP's r²SCAN, at the same structures, differed from 21 energies of solution by a mean of 0.04 eV (1.5%). A search twice as hard found a site over 0.1 eV lower for 16 of 81 charges, and ended that much higher for 3. Real films have rarer and deeper sites, and other defects, than a few small cells do, and their density may differ.", "film_alone": {"atoms_in_a_cell": {"Ge": 34, "Se": 68}, "density_g_per_cm3": 4.15, "r²SCAN_permittivity_at_Γ_as_a_median_of_three_cells": {"static": 7.86, "optical": 5.7}, "flaws_summed_over_these_cells": {"Ge with 2 bonds": 5, "Ge with 3 bonds": 3, "Se with 3 bonds": 4, "Se with 1 bonds": 1}}, "definitions": "An energy of solution is that of moving one atom from its own crystal (Mn started in its antiferromagnetic tetragonal (γ) form, which in r²SCAN and r²SCAN+rVV10 slides to bcc, relaxed in each semilocal method on a dense mesh), or from the vacuum, to the lowest site found in a cell. Any electrons go to or from the middle of that method's gap. A real contact sets another Fermi level, and each eV higher adds the charge × 1 eV, so a negative energy needn't mean that the metal dissolves. A charge is the whole cell's, and needn't be the guest's oxidation state. Its images are corrected by Kumagai and Oba's scheme. Charges from 0 to +4 were tried. A learned potential relaxed over 100 starts in a cell, in its voids and its bonds, and at each charge r²SCAN relaxed the lowest few and some others. The guest replaces no atom, so a slow reaction with the film could end lower. A charge has values only if r²SCAN leaves no loose electron, hole or spin in the film in at least half of the cells, though the film's own bonds may take up or give a pair of electrons. A level under 0 or over the gap lies in a band. Two of the film's atoms count as bonded up to 0.33 Å over their covalent radii's sum, unless both are Si, Ge, B or P and they share two or more N, O or C neighbours. A bond is listed as broken or made only if their distance also changes by over 0.5 Å, and a metal's contacts with metals, Si or Ge aren't listed.", "stablest_charge_at_mid-gap": {"r²SCAN": "0", "r²SCAN+rVV10": "0", "PBEsol": "0", "HSE06": "0", "DD-PBE0": "0"}, "its_mean_energy_of_solution_eV": {"from_its_crystal": {"r²SCAN": -1.28, "r²SCAN+rVV10": -1.32, "PBEsol": -0.23}, "from_the_free_atom": {"r²SCAN": -4.5, "r²SCAN+rVV10": -4.77, "PBEsol": -4.78, "HSE06": -4.02, "DD-PBE0": -4.05}}, "references'_moments_μB": {"the_free_atom": 5.0, "an_atom_of_its_crystal": {"r²SCAN": 3.7, "r²SCAN+rVV10": 3.7, "PBEsol": 0.9}}, "methods_agree_on": {"the_stablest_charge": true, "the_sign_from_its_crystal": true, "the_sign_from_the_free_atom": true}, "by_charge": {"0": {"mean_from_its_crystal_eV": {"r²SCAN": -1.28, "r²SCAN+rVV10": -1.32, "PBEsol": -0.23}, "mean_from_the_free_atom_eV": {"r²SCAN": -4.5, "r²SCAN+rVV10": -4.77, "PBEsol": -4.78, "HSE06": -4.02, "DD-PBE0": -4.05}, "r²SCAN_lowest_sites": {"cell 1": {"from_its_crystal_eV": -1.0, "film's_bonds_changed": {"broken": {"Se–Se": 1}}, "neighbours_Å": "Se 2.44, Se 2.46, Se 2.63, Se 2.70", "guest's_Bader_charge_e": 1.11, "cell's_moment_μB": 5.0, "guest's_Hirshfeld_moment_μB": 4.46, "atoms_within_3.6_Å_of_the_guest_xyz": "Se -2.10 -1.24 -0.03; Se 0.36 1.42 -1.97; Se 0.25 1.79 1.92; Se 2.39 -1.06 0.64; Ge 1.94 0.27 2.62; Ge 0.78 -0.35 -3.38"}, "cell 2": {"from_its_crystal_eV": -1.11, "film's_bonds_changed": {"broken": {"Ge–Se": 1}}, "neighbours_Å": "Se 2.47, Se 2.60, Se 2.60, Se 2.62, Se 3.16", "guest's_Bader_charge_e": 1.13, "cell's_moment_μB": 5.0, "guest's_Hirshfeld_moment_μB": 4.48, "highest_filled_level": {"share_on_the_guest": 0.19}, "atoms_within_3.6_Å_of_the_guest_xyz": "Se -2.24 -0.85 -0.61; Se 2.37 -0.80 0.70; Se 0.38 1.99 1.63; Se 0.63 1.44 -2.10; Se -0.30 -1.49 2.77; Ge 1.62 0.10 2.98"}, "cell 3": {"from_its_crystal_eV": -1.72, "film's_bonds_changed": {"broken": {"Se–Se": 1}}, "neighbours_Å": "Se 2.52, Se 2.52, Se 2.54, Se 2.77", "guest's_Bader_charge_e": 1.13, "cell's_moment_μB": 5.0, "guest's_Hirshfeld_moment_μB": 4.48, "highest_filled_level": {"share_on_the_guest": 0.21}, "atoms_within_3.6_Å_of_the_guest_xyz": "Se 1.96 1.47 -0.59; Se -0.95 -0.02 2.33; Se -2.01 -0.68 -1.39; Se 1.44 -2.26 -0.72; Ge -0.75 -2.55 -1.71; Ge -1.55 2.16 2.01; Se -1.47 2.99 -0.25; Ge 3.22 0.69 1.14"}}}, "+1": {"mean_from_its_crystal_eV": {"r²SCAN": -0.88, "r²SCAN+rVV10": -0.92, "PBEsol": -0.12}, "mean_from_the_free_atom_eV": {"r²SCAN": -4.1, "r²SCAN+rVV10": -4.37, "PBEsol": -4.68, "HSE06": -3.5, "DD-PBE0": -3.59}, "r²SCAN_lowest_sites": {"cell 1": {"from_its_crystal_eV": -0.89, "charge_correction_in_that_eV": 0.13, "film's_bonds_changed": {"broken": {"Ge–Se": 3}, "made": {"Ge–Se": 1}}, "neighbours_Å": "Se 2.46, Se 2.52, Se 2.53, Ge 2.55, Se 2.58", "guest's_Bader_charge_e": 1.07, "cell's_moment_μB": 4.0, "guest's_Hirshfeld_moment_μB": 3.94, "lowest_empty_level": {"share_on_the_guest": 0.2}, "atoms_within_3.6_Å_of_the_guest_xyz": "Se -1.71 1.18 1.32; Se 1.93 0.34 1.58; Se 0.62 -2.37 -0.65; Ge -2.09 -0.70 -1.29; Se 0.26 1.92 -1.71; Ge -1.90 2.37 -0.65; Ge 1.97 -2.27 1.79; Ge -1.17 -3.29 0.64"}, "cell 2": {"from_its_crystal_eV": -0.53, "charge_correction_in_that_eV": 0.16, "film's_bonds_changed": {"broken": {"Se–Se": 1}, "made": {"Ge–Se": 1}}, "neighbours_Å": "Se 2.47, Se 2.65, Se 2.65, Se 2.73", "guest's_Bader_charge_e": 1.13, "cell's_moment_μB": 4.0, "guest's_Hirshfeld_moment_μB": 4.54, "atoms_within_3.6_Å_of_the_guest_xyz": "Se -2.24 -0.51 0.90; Se 2.45 -0.18 1.00; Se 0.58 -2.00 -1.65; Se -0.03 2.72 0.23; Ge 2.59 -2.10 -0.41; Se -1.21 1.28 -3.14"}, "cell 3": {"from_its_crystal_eV": -1.22, "charge_correction_in_that_eV": 0.16, "film's_bonds_changed": {"broken": {"Se–Se": 1}}, "neighbours_Å": "Se 2.42, Se 2.46, Se 2.57, Se 2.58, Se 2.75", "guest's_Bader_charge_e": 1.16, "cell's_moment_μB": 4.0, "guest's_Hirshfeld_moment_μB": 3.94, "highest_filled_level": {"share_on_the_guest": 0.18}, "lowest_empty_level": {"share_on_the_guest": 0.26}, "atoms_within_3.6_Å_of_the_guest_xyz": "Se -1.47 0.66 1.81; Se -2.14 -0.39 -1.14; Se 1.24 1.96 -1.12; Se 1.23 -1.79 -1.40; Se 1.74 0.14 2.12; Ge -1.01 -2.01 -2.32; Ge 2.88 1.42 0.37"}}}, "+2": {"mean_from_its_crystal_eV": {"r²SCAN": -0.2, "r²SCAN+rVV10": -0.25, "PBEsol": 0.59}, "mean_from_the_free_atom_eV": {"r²SCAN": -3.43, "r²SCAN+rVV10": -3.7, "PBEsol": -3.96, "HSE06": -3.04, "DD-PBE0": -3.09}, "r²SCAN_lowest_sites": {"cell 1": {"from_its_crystal_eV": -0.21, "charge_correction_in_that_eV": 0.65, "film's_bonds_changed": "none", "neighbours_Å": "Se 2.50, Se 2.56, Se 2.58, Se 2.62", "guest's_Bader_charge_e": 1.13, "cell's_moment_μB": 5.0, "guest's_Hirshfeld_moment_μB": 4.51, "atoms_within_3.6_Å_of_the_guest_xyz": "Se -2.14 0.16 1.28; Se 0.30 -1.83 -1.76; Se 2.04 -0.73 1.39; Se 0.80 2.30 -0.95; Ge 1.98 -2.57 -0.25"}, "cell 2": {"from_its_crystal_eV": 0.04, "charge_correction_in_that_eV": 0.65, "film's_bonds_changed": "none", "neighbours_Å": "Se 2.51, Se 2.52, Se 2.57, Se 2.60", "guest's_Bader_charge_e": 1.13, "cell's_moment_μB": 5.0, "guest's_Hirshfeld_moment_μB": 4.49, "atoms_within_3.6_Å_of_the_guest_xyz": "Se -0.34 0.09 -2.48; Se -1.12 -0.99 2.03; Se 2.37 0.04 1.01; Se -0.71 2.46 0.45; Ge 0.95 -0.29 3.00; Ge -2.08 1.47 2.40"}, "cell 3": {"from_its_crystal_eV": -0.44, "charge_correction_in_that_eV": 0.68, "film's_bonds_changed": "none", "neighbours_Å": "Se 2.49, Se 2.54, Se 2.57, Se 2.58, Ge 2.93", "guest's_Bader_charge_e": 1.12, "cell's_moment_μB": 5.0, "guest's_Hirshfeld_moment_μB": 4.44, "atoms_within_3.6_Å_of_the_guest_xyz": "Se 1.02 1.86 -1.30; Se 0.58 -2.05 -1.39; Se -2.46 -0.05 0.75; Se 1.29 0.28 2.22; Ge 2.54 1.42 0.36; Se -3.11 -0.44 -1.50; Ge -1.67 -2.25 -2.18"}}}}, "charges_with_no_value": {"+3": "In r²SCAN a hole lies in the film, or in a new bond between its anions, in most or all of the cells.", "+4": "In r²SCAN a hole lies in the film, or in a new bond between its anions, in most or all of the cells."}, "doubts": ["Some of these results are doubtful; see the notes after them."], "notes_on_the_results": {"doubts": ["No lower charge than the stablest was tried.", "At charge 0 in cell 1, the guest binds to or undoes a flaw of the cell's own (Ge with 2 bonds, Se with 3 bonds), which may hold some of the charge, and may be rarer in a real film.", "At charge 0 in cell 1, the film ends 0.15 eV lower in r²SCAN once the guest is taken out again, and that gain isn't counted.", "At charge 0 in cell 3, the guest binds to or undoes a flaw of the cell's own (Se with 1 bonds), which may hold some of the charge, and may be rarer in a real film.", "At charge +1 in cell 1, the guest binds to or undoes a flaw of the cell's own (Ge with 2 bonds, Se with 3 bonds), which may hold some of the charge, and may be rarer in a real film.", "At charge +1 in cell 2, in PBEsol, a hole lies in the film, or in a new bond between its anions.", "At charge +1 in cell 2, the guest binds to or undoes a flaw of the cell's own (Ge with 2 bonds), which may hold some of the charge, and may be rarer in a real film.", "At charge +1 in cell 3, the guest binds to or undoes a flaw of the cell's own (Se with 1 bonds), which may hold some of the charge, and may be rarer in a real film.", "At charge +1, the cells' sites rank quite differently in PBEsol than in r²SCAN, so the mean there is probably too high, and its levels unsure.", "At charge +2 in cell 1, the guest binds to or undoes a flaw of the cell's own (Ge with 2 bonds, Se with 3 bonds), which may hold some of the charge, and may be rarer in a real film.", "At charge +2 in cell 3, the guest binds to or undoes a flaw of the cell's own (Se with 1 bonds), which may hold some of the charge, and may be rarer in a real film."]}, "run_times": ["the guest's starting places, by geometry alone, 3 runs: 7 to 9 s each on 4 vCPUs (AMD EPYC 9755).", "relaxations with a learned potential, and not DFT, 30 runs (103 atoms): 5 to 19 s each on one shared H100.", "relaxations at each charge, in r²SCAN at the searches' cutoff, in our DFT code, 3 runs (103 atoms): 340 to 449 s each on one H100.", "single points in r²SCAN, then r²SCAN+rVV10, then PBEsol, with the search for lower states, in our DFT code, 12 runs (102 to 103 atoms): 239 to 1,117 s each on 8 vCPUs (AMD EPYC, AMD EPYC 9755).", "single points in HSE06, then DD-PBE0, with the search for lower states, in our DFT code, 3 runs (102 atoms): 45 to 49 s each on one H200.", "relaxations at each charge, in r²SCAN at the searches' cutoff, in our DFT code (103 atoms): 3,829 s on 4 vCPUs (AMD EPYC 9755).", "single points in HSE06, then DD-PBE0, with the search for lower states, in our DFT code, 9 runs (103 atoms): 52 to 62 s each on one H100.", "relaxations of the film with the guest taken out, in r²SCAN at the searches' cutoff, in our DFT code, 3 runs (102 atoms): 563 to 749 s each on 4 vCPUs (AMD EPYC 9755).", "single points in r²SCAN, with the search for lower states, in our DFT code, 2 runs (102 atoms): 204 to 282 s each on 8 vCPUs (AMD EPYC 9755).", "the free atom in r²SCAN, in our DFT code (1 atoms): 28 s on 8 vCPUs (AMD EPYC).", "the free atom in r²SCAN+rVV10, in our DFT code (1 atoms): 37 s on 8 vCPUs (AMD EPYC).", "the free atom in PBEsol, in our DFT code (1 atoms): 21 s on 8 vCPUs (AMD EPYC).", "the free atom in HSE06, in our DFT code (1 atoms): 31 s on 8 vCPUs (AMD EPYC).", "the free atom in DD-PBE0, in our DFT code (1 atoms): 41 s on 8 vCPUs (AMD EPYC 9755).", "the guest's own crystal, relaxed in r²SCAN, in our DFT code (2 atoms): 22 s on 8 vCPUs (AMD EPYC).", "the guest's own crystal, relaxed in r²SCAN+rVV10, in our DFT code (2 atoms): 30 s on 8 vCPUs (AMD EPYC).", "the guest's own crystal, relaxed in PBEsol, in our DFT code (2 atoms): 14 s on 8 vCPUs (AMD EPYC)."]}